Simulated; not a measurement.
{"formula": "Sb(SeH)Se", "space_group": "Pnma", "property": "Mössbauer parameters", "of": {"nucleus": "121Sb"}, "method": {"name": "r²SCAN+rVV10", "program": "dft", "known_error": "In our tests its isomer shifts missed 16 measured ones by 0.5 mm/s on average, and its quadrupole couplings missed 83 measured ones of various elements, three of them Sb's, by 10% in the median."}, "notes": ["The parameters are for atoms at rest. Velocities are for the γ ray of 37.13 keV. The coupling is eQVzz, for the ground level's tabulated quadrupole moment Q of −543 mb (Stone, IAEA, INDC(NDS)-0833, 2021).", "The isomer shift is against InSb, from the density at the nucleus by a straight line that is fitted to the measured shifts of 16 sites. In our tests that line put InSb itself at +0.47 mm/s, and not at zero. How well it ranks similar crystals hasn't been tested.", "Spin–orbit coupling is left out, which can move the gradients at and beside Sb. In our tests it moved some heavy elements' by next to nothing, and Bi's in Bi₂Se₃ by over half.", "The remaining notes are on the crystal's structure and ground state.", "The gap in r²SCAN+rVV10 is typically 20 to 30% too narrow, by our tests."], "caution": "The crystal's structure or ground state is in some doubt; see the notes after the results.", "structure": {"cell": {"a": 8.903, "b": 4.062, "c": 10.139}, "sites": [["Sb", "4c", 0.0975, 0.25, 0.1489], ["H", "4c", 0.4077, 0.25, 0.909], ["Se", "4c", 0.0339, 0.25, 0.6854], ["Se", "4c", 0.3325, 0.25, 0.4565]], "relaxed_in": "r²SCAN+rVV10", "starting_structure": "a calculated one from the Open Quantum Materials Database"}, "values": {"sites": {"Sb": {"isomer_shift_mm_per_s": -6.06, "quadrupole_coupling_mm_per_s": 9.16, "Vzz_1e21_V_per_m2": -20.9, "asymmetry": 0.05, "Vzz_axis": "towards a neighbouring Se"}}}, "ground_state": {"method": "r²SCAN+rVV10", "program": "dft", "energy_above_hull_meV_per_atom": 0, "magnetic_order": "none"}, "notes_on_the_results": {"notes": ["By Löwdin's projections, Sb's valence shell holds 1.90 s and 2.49 p electrons, of which the p orbital along the axis of Vzz holds 0.92 electrons, and the two across it 0.79 each on average. These counts move charge from anions to cations, so they compare only between sites with like neighbours, and to about 0.03 electron. In our tests an imbalance of under 0.2 electron followed the gradient poorly. In a few test crystals an s electron was worth about −19 mm/s of shift, and a p electron +1.", "The remaining notes are on the crystal's structure and ground state.", "The crystal's relaxation moved far from the starting structure."]}, "run_times": {"this_property": ["r²SCAN+rVV10 single point with electric field gradients (16 atoms, 108 k-points): 13 s on 16 vCPUs (Intel Xeon).", "r²SCAN+rVV10 single point (16 atoms, 108 k-points): 19 s on 16 vCPUs (Intel Xeon).", "Together these used 8.5 vCPU-minutes."]}}